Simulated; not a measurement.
{"formula": "CsRbAl2Br8", "space_group": "R-3", "property": "orbital make-up of the electronic states", "method": {"name": "r²SCAN+rVV10, with Löwdin's projections of the states", "program": "our DFT code", "known_error": "In our tests on 61 crystals, our DFT code and VASP agreed within 0.05 eV on a centre and 1 point on a share nine times in ten, but another choice of orbitals often changes a share by 10 to 60% of itself, and typically moves a centre by 0.1 eV, or by 0.3 for an early metal's d and 0.7 for a metal's p."}, "notes": ["Our DFT code projects the states on free atoms' orbitals, made orthogonal by Löwdin's method, and our own script averages over energy, so counts and shares are approximate.", "A shell's centre is the mean energy of the middle 80% of its filled states, over all its element's atoms, and its marks are the means around their 10% and 90% points. Its count includes its share of the bonds, so a formally empty shell has one too.", "Energies are from the valence-band top, and states are counted down to −17 eV. A shell may have gaps between its marks, so its centre is a mean and needn't be a level. Weight in a distant band can pull a mark far out, and the centre too.", "The shares of the highest filled and the lowest empty state are means over any states that are degenerate with them. Those within 0.3 eV can differ, since a flatter band nearby can outweigh that state.", "The empty d shell of Cs isn't projected on, so the other atoms' shares take in part of that weight.", "These states are calculated without spin–orbit coupling, which would split Br 4p, Cs 5p and Rb 4p.", "The remaining notes are on the crystal's structure and ground state.", "The gap of a halide in r²SCAN+rVV10 is typically 25 to 35% too narrow, by our tests."], "caution": "Some of these results are doubtful; see the notes after them.", "values": {"filled_shells": {"Cs 5p": {"electrons_per_atom": 6.0, "centre_eV": -6.2, "lower_mark_eV": -6.2, "upper_mark_eV": -6.2}, "Rb 4p": {"electrons_per_atom": 6.0, "centre_eV": -8.97, "lower_mark_eV": -9.0, "upper_mark_eV": -8.9}, "Al 3p": {"electrons_per_atom": 1.6, "centre_eV": null, "lower_mark_eV": null, "upper_mark_eV": -1.7}, "Br 4p": {"electrons_per_atom": 5.5, "centre_eV": -1.1, "lower_mark_eV": -2.9, "upper_mark_eV": -0.1}}, "shares_within_0.3_eV_of_the_valence_band_top_percent": {"Br 4p": 99, "the rest": 1}, "shares_within_0.3_eV_of_the_conduction_band_bottom_percent": {"Br 4p": 12, "the rest": 88}, "shares_of_the_highest_filled_state_percent": {"Br 4p": 99}, "shares_of_the_lowest_empty_state_percent": {"Br 4p": 9, "the rest": 91}}, "structure": {"cell": {"a": 7.122, "c": 29.514}, "sites": [["Cs", "3a", 0, 0, 0], ["Rb", "3b", 0, 0, 0.5], ["Al", "6c", 0, 0, 0.258], ["Br", "6c", 0, 0, 0.3361], ["Br", "18f", -0.0003, 0.4024, 0.4354]], "relaxed_in": "r²SCAN+rVV10", "starting_structure": "a calculated one from the Alexandria database"}, "ground_state": {"method": "r²SCAN+rVV10", "program": "our DFT code", "energy_above_hull_meV_per_atom": 7, "magnetic_order": "none"}, "notes_on_the_results": {"notes": ["Part of Al 3p lies far down, among the s bands, which pull its lower mark down to −13.5 eV, and can pull its centre too, which comes out at −6.05 eV, so neither is given as a value.", "The highest energy at which Cs 5p holds most of the states is −6.14 eV, and the next band begins 1.75 eV above that. The highest energy at which Rb 4p holds most of the states is −8.94 eV, and the next band begins 2.70 eV above that.", "The rest of the states lies in shells that aren't named, such as most elements' outer s, or in no orbital, as between the atoms. At the conduction-band bottom it is so large that the named shells are a poor description. Most metals' empty p shells aren't projected on, so their neighbours' counts and shares take in part of that weight."]}, "run_times": {"this_property": ["Our DFT code, r²SCAN+rVV10 single point with density of states (12 atoms, 4×4×4 k-mesh, 9×9×9 k-mesh for the density of states): 30 s on 16 vCPUs (Intel Xeon)."]}}